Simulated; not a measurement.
{"formula": "TiNiRhGe", "space_group": "I-4m2", "property": "electric field gradients and quadrupole couplings", "method": {"name": "r²SCAN", "program": "our DFT code", "known_error": "In our tests on 74 crystals, none a known magnet or with a U, 83 quadrupole couplings lay typically 10% from the measured ones, but small ones can be far off, and in four salts with nearly degenerate d orbitals Fe's Mössbauer splittings were mostly 1.6 to 3 times too large."}, "notes": ["The gradients are for atoms at rest. Vzz is the tensor's principal value of largest size. A coupling is the size of eQVzz/h, for the isotope's tabulated quadrupole moment Q (Stone, IAEA, INDC(NDS)-0833, 2021).", "The gradient at Ni is less sure than the known error says. In our repeats of gradients over 0.3 × 10²¹ V/m² that passed our other checks, our DFT code's and VASP's sizes differed by over a quarter at 17 of 48 sites of Ni and 12 of 44 of Ir, against 4% of all others.", "The gradients are those of the magnetic state, whose order, uneven filling of the orbitals or slight distortion can give a site a gradient or an asymmetry that the structure's symmetry forbids. Where it makes a site's atoms differ, the largest is given. An NQR line leaves out the hyperfine field of that order, which would split it.", "The remaining notes are on the crystal's structure and ground state.", "r²SCAN can give a metal moments that are too large, or that the real one lacks, and can choose the wrong order."], "caution": "Some of these results are doubtful; see the notes after them.", "values": {"sites": {"Ti": {"Vzz_1e21_V_per_m2": 0.49, "asymmetry": 0.0, "Vzz_axis": "along c", "isotope": "49Ti", "quadrupole_coupling_size_MHz": 2.92, "highest_NQR_line_MHz": 0.627}, "Ni": {"Vzz_1e21_V_per_m2": -2.3, "asymmetry": 0.0, "isotope": "61Ni", "quadrupole_coupling_size_MHz": 9.02, "highest_NQR_line_MHz": 4.51}, "Rh": {"Vzz_1e21_V_per_m2": -1.5, "asymmetry": 0.0}, "Ge": {"Vzz_1e21_V_per_m2": 6.65, "asymmetry": 0.0, "isotope": "73Ge", "quadrupole_coupling_size_MHz": 31.5, "highest_NQR_line_MHz": 5.25}}}, "structure": {"cell": {"a": 3.907, "c": 7.022}, "sites": [["Ti", "2a", 0, 0, 0], ["Ni", "2c", 0, 0.5, 0.25], ["Rh", "2d", 0, 0.5, 0.75], ["Ge", "2b", 0, 0, 0.5]], "relaxed_in": "r²SCAN", "starting_structure": "a calculated one from the Alexandria database"}, "ground_state": {"method": "r²SCAN", "program": "our DFT code", "energy_above_hull_meV_per_atom": 82, "magnetic_order": "ferromagnetic"}, "notes_on_the_results": {"notes": ["At Ni, Rh and Ge, a coarser mesh of k-points may change the gradient by up to a quarter, or by 0.04 × 10²¹ V/m² where it is small."]}, "run_times": {"this_property": ["Our DFT code, r²SCAN single point with electric field gradients, 2 runs (4 atoms, spin-polarised): 70 s (7,776 k-points) and 99 s (19,200 k-points) on 16 vCPUs (AMD EPYC)."]}}